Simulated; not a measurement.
{"property": "capture of carriers at a defect's level", "host": "β-Si₃N₄", "formula": "Si3N4", "space_group": "P6_3/m", "defect": "Si on a site of N next to Ti on a site of Si", "symbol": "Si_N–Ti_Si", "level": "(+1/0)", "lies_on": "site 1 of N's 2 kinds (3 Si at a mean 1.73 Å in the crystal)", "method": "Every value is calculated by DFT, and not measured, in our plane-wave PAW DFT code. Each is under its method's name: the screened hybrid HSE06; DD-r²SCAN, which is r²SCAN with a share of 1/ε∞ = 0.248 of unscreened exact exchange; the middle-range hybrid HISS; or plain r²SCAN, whose gap is too narrow. The cell has 168 sites, on r²SCAN's lattice, with one mean-value k-point and smooth cutoffs centred on 480 eV (HSE06 and HISS) and 510 eV (DD-r²SCAN and r²SCAN). Each charge's start came from a search of many sites, shapes and spins in r²SCAN and HSE06, on an earlier build. HSE06 relaxed those starts. To find two states that a downhill path joins, one charge's structure is then given the other charge and relaxed. Each method relaxed both states at those spins, and followed each along the line through the minima, with closed shells kept unpolarised. Lower electronic states were searched for at both minima's structures, and not at the other points. The points take a looser SCF tolerance than the default, which moved a test's energy by under 0.2 meV. Where the carrier leaves its orbital on the defect, the difference of the two curves is extended as a straight line. Levels have Kumagai and Oba's correction (Phys. Rev. B 89, 195205), and count from that method's own band edges. The ions beyond the cell are added, as a second vibration that a point charge displaces, to the relaxation energies, Huang–Rhys factors, light, barriers and cross-sections. Cross-sections follow Alkauskas, Yan and Van de Walle (Phys. Rev. B 90, 075202), on each method's anharmonic curves. All take HSE06's electron–phonon coupling with the bands within 26 meV of the edge, uncorrected for the cell's charge, and a point charge's Sommerfeld factor at HSE06's harmonic mean mass. That analysis is by our own code. There is no spin–orbit coupling, dispersion term, vibrational entropy or narrowing of the gap by vibrations.", "lab_check": {"result": "This kind missed most of the marks that were set before it was compared with measurements. Only its levels passed. The figures are HSE06's, mostly for Si, Ge and GaN, and no gate oxide or silicon nitride was checked.", "levels": "Passed in HSE06 and DD-r²SCAN, and missed in the other two. 55 of 57 were found, and missed by 0.13 eV on average (10% of the gap), and by up to 0.67. DD-r²SCAN's missed by 0.13, HISS's by 0.18 and r²SCAN's by 0.28. Differences within a host missed by 0.14 eV, which is 90% of their mean size, though those over 0.2 eV had the right sign in 93% of pairs. The only three in oxides (Ga₂O₃ and ZnO) were all about 0.4 eV too shallow (34 to 71% of their depth). HSE06's gaps of GaN and AlN are 8% too narrow, and the other hybrids' 5 to 16% too wide. Oxides' gaps may be further off.", "relaxation_energies": "Missed. 20 were too large by 0.17 eV on average (53% of the measured mean), as an offset and not a factor, and the other hybrids' were larger still. In GaN about 0.07 eV of that comes from how the measured ones are defined. Changes within a host were good to 28%, and those over 0.1 eV had the right sign in 96% of pairs. Ten phonon energies were 37% too low, largely as they leave out the ions beyond the cell.", "light": "Missed. All 16 energies were too low, by 0.45 eV on average (17%; DD-r²SCAN's missed by 12% and HISS's by 11%) and by up to 1.3 in ZnO, though changes over 0.2 eV within a host all had the right sign. Ten widths in GaN were within 11% on average, but their order was unreliable.", "cross_sections": "Missed badly. 30 of 44 got a value. The 16 that release under three times their relaxation energy were off by a median factor of 10, and by up to 10⁵. The other 14 were off by a median factor of about 6,000, and by up to 10¹⁰ or more, nearly all too low, as were all 7 at attractive centres.", "barriers": "Missed. The cross-sections' own had a value for only 11, which missed by 0.02 eV on average, or as much as their size. Of the 16 classical barriers on the curves, 8 were under 0.1 eV, and the rest were 0.12 to 2.3 eV. So a high barrier or a small cross-section here doesn't show that the real capture is slow."}, "known_error": "A random sample, of 69 levels of 25 defects, was repeated in HSE06 in a cell about twice as large, at one k-point. In gaps over 2 eV the levels moved by 0.3% of the gap on average, the relaxation energies by 1.5% of their mean and the barriers by 5% of theirs. In narrower gaps those were 1.3%, 7% and 27%, the last mostly in a few cases. Cross-sections typically moved under twofold, but at worst by over 10⁵ (in Ge). By the later, fuller set of those repeats, about one in nine distances between the minima, and one in seven Huang–Rhys factors, moved by 10% or more. Searching 26 crossings in all coordinates changed their barriers by about 20% of their mean, and lowered 5 by over 0.1 eV. In a small cell, VASP's HSE06 repeated 172 sums of the two relaxation energies to 0.3% of their mean in the wider gaps, and to 0.5% in the narrower. In one more it ended in another electronic state, and was 55% higher. A barrier that rests on an extended curve is rough. Searching 61 defects again, with three times the random moves, found a lower state at 7 of their 183 stable charges (4%).", "definitions": "Q is the mass-weighted distance along the straight line from the higher charge's minimum (x = 0) to the lower's (x = 1). A charge's relaxation energy is its energy at the other's structure above its own minimum. Its phonon energy is from the cell's curvature along Q about that minimum, and its Huang–Rhys factor counts the phonons in its relaxation. A barrier on the curves is the least classical energy at which the two states meet, with the carrier at its band's edge. Tunnelling or a crossing off the line can make a real activation energy far lower, and a repulsive centre's field adds to it. Marcus's is (released − λ)²/4λ, for the mean relaxation energy λ, where the two are within twofold. A capture is inverted if it releases more than the final charge's relaxation energy. Light's energies are vertical ones, between the level and that band's edge. They're given where they lie in the gap and both charges keep the carrier on the defect, and don't show that it glows. A width is at half height, for a Gaussian. It takes one vibration along the line for all those in the cell, and so is narrower than they would give wherever soft and stiff ones both take part. A cross-section is for direct capture by many phonons alone, into one final structure, and is the coefficient over √(3kT/m), with the density-of-states mass. It leaves out capture through excited or hydrogen-like states, other vibrations, Auger capture and light, so a real one can be far larger. The carrier is taken to be in its band, though many oxides trap holes by themselves. A host's atom between the sites, with an empty site beside it, has sometimes just swung aside by about 1 Å, with its bonds whole. A small v is a vacancy.", "notes_with_values_in_HSE06_unless_they_name_another_method": ["Some of these results are doubtful; see the notes after them."], "band_gap_eV": {"HSE06": 5.77, "DD-r²SCAN": 6.95, "HISS": 6.62, "r²SCAN": 4.99}, "level_above_valence_band_eV": {"HSE06": 3.03, "DD-r²SCAN": 3.5, "HISS": 3.34, "r²SCAN": 2.53}, "distance_between_the_minima_u½Å": {"HSE06": 1.12, "DD-r²SCAN": 1.1, "HISS": 1.07, "r²SCAN": 1.13}, "longest_move_of_an_atom_Å": {"HSE06": 0.17, "DD-r²SCAN": 0.16, "HISS": 0.15, "r²SCAN": 0.16}, "part_of_each_relaxation_energy_from_ions_beyond_the_cell_eV": 0.21, "states": [{"charge": 1, "net_spin_μB": 0, "structure_in_HSE06": "One Si lies 0.60 Å from a 3-fold site of N, with 1 N at 2.00 Å, 2 Si at 2.22 Å and 1 Ti at 2.43 Å. One Ti lies 0.91 Å from a 4-fold site of Si, with 4 N at 1.85 to 2.50 Å and 1 Si at 2.43 Å. Those two atoms are 2.43 Å apart.", "relaxation_energy_eV": {"HSE06": 0.71, "DD-r²SCAN": 0.74, "HISS": 0.74, "r²SCAN": 0.7}, "phonon_energy_meV": {"HSE06": 59, "DD-r²SCAN": 62, "HISS": 64, "r²SCAN": 57}, "Huang_Rhys_factor": {"HSE06": 10.0, "DD-r²SCAN": 10.0, "HISS": 10.0, "r²SCAN": 10.0}}, {"charge": 0, "net_spin_μB": 1, "structure_in_HSE06": "One Si lies 0.62 Å from a 3-fold site of N, with 2 N at 2.05 to 2.65 Å, 2 Si at 2.21 to 2.22 Å and 1 Ti at 2.37 Å. One Ti lies 0.92 Å from a 4-fold site of Si, with 4 N at 1.90 to 2.53 Å and 1 Si at 2.37 Å. Those two atoms are 2.37 Å apart.", "relaxation_energy_eV": {"HSE06": 0.69, "DD-r²SCAN": 0.73, "HISS": 0.74, "r²SCAN": 0.68}, "phonon_energy_meV": {"HSE06": 56, "DD-r²SCAN": 59, "HISS": 61, "r²SCAN": 55}, "Huang_Rhys_factor": {"HSE06": 10.0, "DD-r²SCAN": 10.0, "HISS": 10.0, "r²SCAN": 10.0}}], "electron_capture": {"reaction": "Si_N–Ti_Si(+1) + e⁻ → Si_N–Ti_Si(0)", "centre": "attractive", "energy_released_eV": {"HSE06": 2.74, "DD-r²SCAN": 3.45, "HISS": 3.28, "r²SCAN": 2.46}, "barrier_rests_on_an_extended_curve_in": "DD-r²SCAN, HISS and r²SCAN", "barrier_on_the_curves_eV": {"DD-r²SCAN": "over 2.5", "HISS": "over 2.5"}, "Marcus's_barrier_eV": {"HSE06": 1.48, "DD-r²SCAN": "over 2.5", "HISS": 2.18, "r²SCAN": 1.14}, "emitted_light_eV": {"HSE06": 2.05, "DD-r²SCAN": 2.73, "HISS": 2.54, "r²SCAN": 1.78}, "its_width_at_0_K_eV": {"HSE06": 0.55, "DD-r²SCAN": 0.57, "HISS": 0.58, "r²SCAN": 0.54}, "absorbed_light_that_frees_the_carrier_eV": {"HSE06": 3.45, "DD-r²SCAN": 4.19, "HISS": 4.02, "r²SCAN": 3.16}, "doubts_on_the_cross_section": "In HSE06 the capture releases over three times its relaxation energy, where one vibration gives far too little, and other routes usually take over. With the coupling at Si_N–Ti_Si(+1) instead, HSE06 gives under 1e-24 cm². An attractive centre often captures much faster through its hydrogen-like states.", "direct_multiphonon_cross_section_at_300_K_cm²": {"HSE06": 9.8e-23, "DD-r²SCAN": "under 1e-24", "HISS": "under 1e-24", "r²SCAN": 3.2e-21}, "in_HSE06": {"coupling_eV_per_u½Å": 0.021, "coupling_taken_at": "Si_N–Ti_Si(0)", "Sommerfeld_factor_at_300_K": 14.0, "coefficient_at_300_K_cm³_per_s": 1.4e-15, "cross_section_cm²": {"150 K": 9.1e-23, "450 K": 2.3e-22}, "its_activation_energy_near_300_K_eV": 0.03}}, "hole_capture": {"reaction": "Si_N–Ti_Si(0) + h⁺ → Si_N–Ti_Si(+1)", "centre": "neutral", "energy_released_eV": {"HSE06": 3.03, "DD-r²SCAN": 3.5, "HISS": 3.34, "r²SCAN": 2.53}, "barrier_on_the_curves_eV": {"DD-r²SCAN": "over 2.5"}, "Marcus's_barrier_eV": {"HSE06": 1.92, "DD-r²SCAN": "over 2.5", "HISS": 2.29, "r²SCAN": 1.23}, "emitted_light_eV": {"HSE06": 2.32, "DD-r²SCAN": 2.76, "HISS": 2.6, "r²SCAN": 1.83}, "its_width_at_0_K_eV": {"HSE06": 0.56, "DD-r²SCAN": 0.57, "HISS": 0.58, "r²SCAN": 0.55}, "absorbed_light_that_frees_the_carrier_eV": {"HSE06": 3.72, "DD-r²SCAN": 4.22, "HISS": 4.08, "r²SCAN": 3.21}, "doubts_on_the_cross_section": "In HSE06 the capture releases over three times its relaxation energy, where one vibration gives far too little, and other routes usually take over.", "direct_multiphonon_cross_section_at_300_K_cm²": {"HSE06": "under 1e-24", "DD-r²SCAN": "under 1e-24", "HISS": "under 1e-24", "r²SCAN": 1.6e-23}, "in_HSE06": {"coupling_eV_per_u½Å": 0.0053, "coupling_taken_at": "Si_N–Ti_Si(+1)", "Sommerfeld_factor_at_300_K": 1.0}}, "agreement_between_methods": {"the_level_lies": {"in the gap's upper half": "HSE06, DD-r²SCAN, HISS and r²SCAN"}, "the_lower_barrier_on_the_curves_is": {"the electron's": "HSE06", "neither, within 0.05 eV or both too high": "DD-r²SCAN", "the hole's": "HISS and r²SCAN"}, "the_electron's_capture_is": {"inverted": "HSE06, DD-r²SCAN, HISS and r²SCAN"}, "the_hole's_capture_is": {"inverted": "HSE06, DD-r²SCAN, HISS and r²SCAN"}, "range_of_λ_among_the_hybrids_as_percent_of_its_mean": 5}, "atoms_in_HSE06": {"orbital_that_takes_the_carrier": "By Löwdin's projections at x = 0.5 and one k-point, which can make like atoms differ, it has 79% on Ti1 (mostly d), and 0% on the half of the atoms that is furthest from the defect.", "bonds_and_near_distances_that_change_most_Å_from_+1_to_0": ["N2–Ti1 1.863 → 1.959", "N3–Ti1 1.879 → 1.935", "N1–Ti1 1.848 → 1.900", "Si1–Ti1 2.426 → 2.373", "N4–Si1 2.003 → 2.053", "Si4–N1 1.711 → 1.672"], "columns": "atom | place at x = 0, in Å from the defect's middle | move to x = 1, in Å | moments at x = 0 and 1, in μB", "nearest_atoms": ["Si1 | 0.95 -0.71 0.26 | -0.05 -0.01 0.00 | 0.00 0.05", "Ti1 | -0.95 0.71 -0.26 | 0.00 -0.01 0.07 | 0.00 0.75", "N1 | -1.86 -0.90 -0.28 | -0.03 -0.05 -0.02 | 0.00 0.01", "N4 | 1.14 -0.87 2.25 | 0.02 -0.02 0.04 | 0.00 0.01", "Si2 | 2.99 -0.02 -0.25 | -0.04 -0.02 0.01 | 0.00 0.00", "Si3 | 0.93 -2.87 -0.25 | 0.01 0.00 0.00 | 0.00 0.00"]}, "curves_in_HSE06": {"columns": "x | Q in u½Å | the cell's energy in eV above its own minimum, of Si_N–Ti_Si(+1) | of Si_N–Ti_Si(0). Brackets mark a point that the curve leaves out, as one charge's electrons are changing their state there or before it, and a dash one that wasn't obtained.", "points": ["-2.15 | -2.41 | 2.609 | (4.883)", "-1.59 | -1.79 | 1.408 | 3.336", "-1.06 | -1.19 | 0.607 | 2.093", "-0.52 | -0.58 | 0.145 | 1.138", "0.00 | 0.00 | 0.000 | 0.489", "0.25 | 0.28 | 0.032 | 0.274", "0.50 | 0.56 | 0.128 | 0.121", "0.75 | 0.84 | 0.286 | 0.030", "1.00 | 1.12 | 0.504 | 0.000", "1.54 | 1.73 | 1.168 | 0.138", "2.13 | 2.39 | 2.181 | 0.596", "2.73 | 3.07 | 3.519 | 1.396", "3.37 | 3.79 | 5.237 | 2.595"]}, "host_crystal": {"primitive_cell_Å": ["0.0000 0.0000 -2.9061", "3.8027 -6.5865 0.0000", "-7.6055 0.0000 0.0000"], "supercell_matrix": [[0, 2, 1], [0, 1, -1], [-4, -1, 0]], "nearest_image_Å": 13.2, "means_over_directions_in_r²SCAN": {"optical_permittivity": 4.02, "static_permittivity": 7.75, "mean_longitudinal_optical_phonon_meV": 130}, "masses_of_one_band_and_valley_in_HSE06": {"electron": {"density_of_states": 0.71, "harmonic_mean": 0.47}, "hole": {"density_of_states": 1.0, "harmonic_mean": 0.96}}}, "notes_on_the_results": {"notes_with_values_in_HSE06_unless_they_name_another_method": ["This Si_N–Ti_Si(0) lies 0.42 eV above the lowest that was found at that charge, which is no longer the defect as it's named. The level between the two charges' lowest states is at 2.61 eV from the valence band's edge."]}, "run_times": ["HSE06 relaxation and search for lower electronic states in our DFT code, 4 runs (168 atoms): 24 to 138 s each on one H100.", "HSE06 in our DFT code: both charges' relaxations, the points of both curves, and the searches for lower electronic states (168 atoms): 153 s on one H100.", "HSE06 relaxation of the perfect supercell, and band edges in the primitive cell, in our DFT code (168 atoms): 27 s on one H200.", "HSE06 electron–phonon couplings with the band edges in our DFT code (168 atoms): 121 s on one H100.", "DD-r²SCAN in our DFT code: both charges' relaxations, the points of both curves, and the searches for lower electronic states (168 atoms): 198 s on one H100.", "DD-r²SCAN relaxation of the perfect supercell, and band edges in the primitive cell, in our DFT code (168 atoms): 17 s on one H200.", "HISS in our DFT code: both charges' relaxations, the points of both curves, and the searches for lower electronic states (168 atoms): 219 s on one H100.", "HISS relaxation of the perfect supercell, and band edges in the primitive cell, in our DFT code (168 atoms): 37 s on one H200.", "r²SCAN in our DFT code: both charges' relaxations, the points of both curves, and the searches for lower electronic states (168 atoms): 814 s on 32 vCPUs (AMD EPYC 9755).", "r²SCAN relaxation of the perfect supercell, and band edges in the primitive cell, in our DFT code (168 atoms): 12 s on 32 vCPUs (AMD EPYC)."]}